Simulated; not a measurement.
{"fragment": "CH3N(CH2)NH2", "formula": "C2H7N2", "face": "Ru(0001)", "about": "Part of a network of reactions for the thermal atomic layer deposition of Ru on itself. The slab was cut from the crystal at rev-vdW-DF2's lattice (a = 2.711, c = 4.276 Å), and is 6.4 Å thick, with its lowest 50% of atoms held. In rev-vdW-DF2's tests of this slab with Cl, CO and an adatom, a finer k-mesh than the energies' moved an energy of adsorption by up to 0.01 eV (0.5%), a wider cell (where the site was the same) by 0.01 eV (0.6%), and more held layers by 0.07 eV (3.3%), where the percentages are of those energies' mean size.", "method": "Plane-wave PAW DFT. rev-vdW-DF2 made the structures and vibrations, from starts that learned potentials proposed, and r²SCAN+rVV10, optB88-vdW and RPBE are single points on those structures. optB88-vdW is close kin to rev-vdW-DF2, so their agreement shows little, and RPBE has no dispersion, so it binds large fragments too weakly. A star marks what is adsorbed. Each fragment is alone in its cell on a clean face, where a film that grows is crowded and rough. Energies are electronic, with no zero-point energy unless they say so. The slab is Ru64, with its lowest 32 atoms held, in a cell of 1.02 nm² by 25 Å, with a dipole correction. Its k-mesh is 2×2 shifted for structures and 3×3 shifted for energies, which are extrapolated from a Gaussian smearing of 0.2 eV. Each energy had a search for lower electronic states. rev-vdW-DF2's also tested for a magnet, and the other methods have spin only where it found one. Free molecules and solids were relaxed in rev-vdW-DF2 too, in cells and meshes of their own, and each method has one cutoff for them and the slab. Atoms count as bonded within 1.22 times the sum of their covalent radii plus 0.1 Å, and hollows of different stacking aren't told apart. Wavenumbers are with the slab held still, so by the reduced mass the stretch of a bond to one of its atoms is too low, by up to about half where that atom is much the lighter.", "search": "The learned potential PET-MAD relaxed 112 starts, which were made by docking it at random sites. It then tried 64 changes to the lowest. Another learned potential relaxed 144 more starts. DFT relaxed 3 of the proposed structures.", "known_errors": ["Against 9 binding energies of H, O and small molecules on Ru, Rh and Ir, derived from measurements, the mean absolute error was 0.33 eV (29% of the mean size) in rev-vdW-DF2, 0.49 (43%) in r²SCAN+rVV10, 0.33 (29%) in optB88-vdW and 0.29 (25%) in RPBE. In rev-vdW-DF2, all of them were too strong. RPBE's error is mostly that of NH₃ and two alkanes, which it binds too weakly or not at all. In rev-vdW-DF2, 7 differences between them of over 0.2 eV (0.61 on average) were 25% off, and 100% had the right sign. So rev-vdW-DF2 missed our pass mark (0.2 eV and 25%, with differences under 50% off and 85% right in sign). Trends between faces are barely tested. No measured case had a halogen, a precursor or a large ligand, or was on Mo or a compound.", "A random 75 early fragments were searched again, about three times as hard and from another seed. In rev-vdW-DF2 that found a state over 0.1 eV lower (3% of a mean formation energy) in 6 of them, by at most 0.8 eV. The larger ones among them had had about 50 to 65 starts on PET-MAD, where later ones have 112."], "formation_energy_eV": {"reaction": "2 CH4(g) + 2 NH3(g) → CH3N(CH2)NH2* + 3.5 H2(g)", "rev-vdW-DF2": 1.7, "r²SCAN+rVV10": 1.84, "optB88-vdW": 1.74, "RPBE": 3.59, "range": "1.89 eV, 85% of their mean size (0.14 eV without RPBE)", "signs": "agree"}, "in_rev-vdW-DF2": {"bonded": "C to 1 Ru; N to 1 Ru (×2)", "bonds_to_the_slab_Å": {"C1–Ru(s)": [2.14], "N4–Ru(s)": [2.21], "N9–Ru(s)": [2.18]}, "own_bonds_Å": {"C1–N4": 1.49, "N4–C5": 1.48, "N4–N9": 1.46}, "bader_charge_e": -0.12, "bader_charges_e": {"C1": 0.07, "N4": -0.65, "C5": 0.29, "N9": -0.68}, "work_function_eV": {"clean": 5.3, "with_it": 3.9}, "d_band_centre_of_the_bonded_atoms_when_clean_eV": -1.46, "largest_move_of_a_slab_atom_Å": 0.06, "wavenumbers_cm-1": "100 123 136 205 268 324 339 443 500 550 573 625 770 901 1012 1045 1074 1111 1145 1200 1273 1378 1391 1420 1434 1548 2836 2883 2906 3002 3041 3227 3336", "poses_and_their_eV_above_it_on_the_structures_mesh": [["C to 1 Ru; N to 1 Ru (×2)", 0.0], ["C to 2 Ru; H to 1 Ru; N to 1 Ru", 0.48], ["C to 1 Ru; N to 1 Ru", 0.52]], "structure_Å": "C1 0.00 0.00 2.01; H2 -0.03 -0.82 2.76; H3 -0.80 0.72 2.28; N4 1.28 0.75 2.10; C5 1.39 1.65 3.27; H6 2.36 2.17 3.23; H7 1.29 1.08 4.21; H8 0.59 2.39 3.19; N9 2.35 -0.25 2.11; H10 3.22 0.21 2.42; H11 2.12 -1.01 2.77; Ru(s) -0.10 -0.81 0.04; Ru(s) 1.32 1.51 0.03; Ru(s) 2.66 -0.83 0.03"}, "run_times": ["a search for a fragment's poses with the learned potential PET-MAD (75 atoms): 468 s on 16 vCPUs (AMD EPYC).", "relaxations with a learned potential, and not DFT (75 atoms): 17 s on one shared H100.", "rev-vdW-DF2 relaxation of a slab, 4 runs (64 to 75 atoms): 29 to 157 s each on 16 vCPUs (AMD EPYC).", "rev-vdW-DF2 single point on a slab, with a search for lower electronic states, 3 runs (64 to 75 atoms): 18 to 378 s each on 16 vCPUs (AMD EPYC).", "r²SCAN+rVV10 single point on a slab, with a search for lower electronic states, 2 runs (64 to 75 atoms): 115 to 176 s each on 16 vCPUs (AMD EPYC).", "optB88-vdW single point on a slab, with a search for lower electronic states, 2 runs (64 to 75 atoms): 35 to 81 s each on 16 vCPUs (AMD EPYC).", "RPBE single point on a slab, with a search for lower electronic states, 2 runs (64 to 75 atoms): 31 to 46 s each on 16 vCPUs (AMD EPYC).", "rev-vdW-DF2 force constants of an adsorbate by finite differences in the DFT code, 2 runs (75 atoms): 541 to 666 s each on 16 vCPUs (AMD EPYC)."]}